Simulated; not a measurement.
{"formula": "Nb2Pd3Pt4", "space_group": "C2/m", "property": "relaxed structure and formation energy", "method": {"name": "r²SCAN", "program": "our DFT code", "known_error": "On alloys and other crystals with few anions or none in our tests, it missed measured formation enthalpies by 0.05 eV per atom and volumes by 1.5% on average. Its competing phases and elements may have used any of our builds. Put on one zero, their energies agreed within 0.13 meV per atom in nine of ten, but about one magnetic run in fifty ended in another state."}, "notes": ["A learned potential took the relaxation's first steps, and DFT finished it. No distortion of lower symmetry was looked for, except any that an order of spins or orbitals brings, so the crystal may be unstable against one.", "The values with spin–orbit coupling rest on a further run, with no atom moved. All the others leave it out. In our tests on six compounds, our DFT code and VASP differed by 0.01 eV per atom on average in the coupling's effect on the formation energy.", "The hull is built from a list of measured and predicted phases of these elements, in the same method. Most of those were relaxed by a learned potential and then loosely by DFT, which in a few left the potential's cell as it was.", "In our tests the cohesive energies of 22 transition metals missed by 0.4 eV per atom on average, and a compound carries its elements' errors in proportion.", "The states at the Fermi level are averaged over about 0.1 eV.", "A label such as Pd1 counts that element's sites, in the structure's order.", "The formation energy is relative to bcc Nb, fcc Pd (ferromagnetic in r²SCAN, unlike the real metal; the moments lower that metal by about 10 meV per Pd atom) and fcc Pt.", "Our list of phases has no other structure of this formula, so none was compared."], "structure": {"cell": {"a": 8.886, "b": 3.939, "c": 8.369, "beta": 108.49}, "sites": [["Nb", "4i", 0.3308, 0, 0.7726], ["Pd", "2a", 0, 0, 0], ["Pd", "4i", 0.3314, 0, 0.4439], ["Pt", "4i", 0.0012, 0, 0.3282], ["Pt", "4i", 0.3328, 0, 0.1085]], "relaxed_in": "r²SCAN", "before_relaxation": {"source": "a calculated one from the Alexandria database", "space_group": "C2/m", "cell": {"a": 8.956, "b": 3.975, "c": 8.438, "beta": 108.58}, "sites": [["Nb", "4i", 0.3307, 0, 0.7733], ["Pd", "2a", 0, 0, 0], ["Pd", "4i", 0.3318, 0, 0.4442], ["Pt", "4i", 0.0012, 0, 0.3284], ["Pt", "4i", 0.3331, 0, 0.1087]]}}, "values": {"formation_energy_eV_per_atom": -0.586, "energy_above_hull_meV_per_atom": 27, "cohesive_energy_eV_per_atom": 5.91, "band_gap_eV": 0.0, "states_at_fermi_level_per_eV_per_atom": 0.54, "unenhanced_sommerfeld_coefficient_mJ_per_K2_per_mol_of_atoms": 1.26, "density_g_per_cm3": 15.37, "volume_Å3_per_atom": 15.43, "magnetic_order": "none", "formation_energy_with_spin_orbit_eV_per_atom": -0.573, "band_gap_with_spin_orbit_eV": 0.0, "states_at_fermi_level_with_spin_orbit_per_eV_per_atom": 0.56, "dimensions_of_bonding": 3, "is_polar": false, "nearest_neighbours_Å": {"Pd–Pt": 2.74, "Nb–Pd": 2.75, "Pt–Pt": 2.77}, "neighbours": {"Nb": "5 Pd (3 at 2.75 and 2 at 2.82 Å) and 7 Pt at 2.76 to 2.83 Å [cuboctahedron]", "Pd1": "8 Pt (2 at 2.74, 4 at 2.79 and 2 at 2.80 Å) and 4 Nb at 2.82 Å [cuboctahedron]", "Pd2": "3 Nb at 2.75 Å, 3 Pd (2 at 2.78 and 1 at 2.84 Å) and 6 Pt at 2.78 to 2.83 Å [cuboctahedron]", "Pt1": "6 Pd at 2.74 to 2.83 Å, 3 Nb (2 at 2.76 and 1 at 2.80 Å) and 3 Pt (2 at 2.78 and 1 at 2.88 Å) [cuboctahedron]", "Pt2": "4 Pt (2 at 2.77 and 2 at 2.78 Å), 4 Pd (2 at 2.79, 1 at 2.80 and 1 at 2.81 Å) and 4 Nb (3 at 2.81 and 1 at 2.83 Å) [cuboctahedron]"}, "shortest_distances_of_other_pairs_Å": {"Nb–Nb": 3.94}, "lowest_mixture_of_other_formulas": [{"formula": "NbPdPt2", "space_group": "Pmmn", "share_of_atoms": 0.8, "formation_energy_eV_per_atom": -0.683, "structure_is_by_analogy": true}, {"formula": "NbPd8", "space_group": "I4/mmm", "share_of_atoms": 0.1, "formation_energy_eV_per_atom": -0.299, "structure_is_from": "OQMD"}, {"formula": "NbPd4Pt4", "space_group": "I4/mmm", "share_of_atoms": 0.1, "formation_energy_eV_per_atom": -0.375, "structure_is_from": "Alexandria"}], "energy_above_that_mixture_meV_per_atom": 27}, "notes_on_the_results": {"notes": ["No lower state came from starting with parallel or opposed spins."]}, "run_times": {"relaxation_and_ground_state": ["The learned potential PET-MAD, first guess at the structure, which DFT may not use (9 atoms): 14 s on 4 vCPUs (AMD EPYC).", "Our DFT code, r²SCAN single point, 5 runs (9 atoms): from 16 s (72 k-points, spin-polarised) to 18 s (288 k-points, light settings) on 4 vCPUs (AMD EPYC), summing to 85 s.", "Our DFT code, r²SCAN single point, 9 runs: from 8 s (9 atoms, 240 k-points, spin-polarised, light settings) to 24 s (18 atoms, 120 k-points, spin-polarised, light settings) on 16 vCPUs (AMD EPYC), summing to 2.4 min.", "Our DFT code, r²SCAN relaxation (9 atoms, 288 k-points, 6 steps): 13 s on 16 vCPUs (AMD EPYC).", "Our DFT code, r²SCAN single point with band energies (9 atoms, 320 k-points, bands at 432 k-points): 17 s on 16 vCPUs (AMD EPYC).", "Our DFT code, r²SCAN single point with density of states (9 atoms, 144 k-points, 1,152-point k-mesh for the density of states): 13 s on 16 vCPUs (AMD EPYC).", "Our DFT code, r²SCAN+SOC single point with density of states (9 atoms, 144 k-points, 1,152-point k-mesh for the density of states): 42 s on 16 vCPUs (AMD EPYC).", "Together these used 67 vCPU-minutes."]}}